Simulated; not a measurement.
{"formula": "Y8InSn5", "space_group": "I-4", "property": "electric field gradients and quadrupole couplings", "method": {"name": "r²SCAN", "program": "dft", "known_error": "In our tests on 74 crystals, 83 quadrupole couplings of various elements lay typically 10% from the measured ones, and within 25% four times in five, though small ones can be far off."}, "notes": ["The gradients are for atoms at rest. Vzz is the tensor's principal value of largest size. A coupling is the size of eQVzz/h, for the isotope's tabulated quadrupole moment Q (Stone, IAEA, INDC(NDS)-0833, 2021). A site's number counts its element's sites in the structure's order.", "Spin–orbit coupling is left out, which can move the gradients at and beside In and Sn. In our tests it moved some heavy elements' by next to nothing, and Bi's in Bi₂Se₃ by over half."], "caution": "Some of these results are doubtful; see the notes after them.", "structure": {"cell": {"a": 9.305, "c": 9.311}, "sites": [["Y", "8g", 0.0696, 0.321, 0.9459], ["Y", "8g", 0.0708, 0.1807, 0.3057], ["In", "2a", 0, 0, 0], ["Sn", "2c", 0, 0.5, 0.25], ["Sn", "8g", 0.1255, 0.2498, 0.6257]], "relaxed_in": "r²SCAN", "starting_structure": "a calculated one from the Alexandria database"}, "values": {"sites": {"Y1": {"Vzz_1e21_V_per_m2": -0.98, "asymmetry": 0.27}, "Y2": {"Vzz_1e21_V_per_m2": -1.34, "asymmetry": 0.16}, "In": {"Vzz_1e21_V_per_m2": 2.75, "asymmetry": 0.0, "Vzz_axis": "along c", "isotope": "115In", "quadrupole_coupling_size_MHz": 51.4, "highest_NQR_line_MHz": 8.56}, "Sn1": {"Vzz_1e21_V_per_m2": 6.78, "asymmetry": 0.0}, "Sn2": {"Vzz_1e21_V_per_m2": 7.22, "asymmetry": 0.24}}}, "ground_state": {"method": "r²SCAN", "program": "dft", "energy_above_hull_meV_per_atom": 39, "magnetic_order": "none"}, "notes_on_the_results": {"notes": ["By Löwdin's projections, In's p orbital along the axis of Vzz holds 0.91 electrons, and the two across it 0.91 each on average. These counts move charge from anions to cations, so they compare only between sites with like neighbours, and to about 0.03 electron. In our tests an imbalance of under 0.2 electron followed the gradient poorly.", "At Y1, Y2, Sn1 and Sn2, a coarser mesh of k-points may change the gradient by up to a quarter, or by 0.04 × 10²¹ V/m² where it is small."]}, "run_times": {"this_property": ["r²SCAN single point with electric field gradients, 2 runs (14 atoms): 9 s (6×6×6 k-mesh) and 20 s (500 k-points) on 16 vCPUs (AMD EPYC).", "r²SCAN single point (14 atoms, 6×6×6 k-mesh): 18 s on 16 vCPUs (AMD EPYC).", "Together these used 13 vCPU-minutes."]}}